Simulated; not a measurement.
{"formula": "Ba3Pt3In", "space_group": "C2/m", "property": "orbital make-up of the electronic states", "method": {"name": "r²SCAN, with Löwdin's projections of the states", "program": "our DFT code", "known_error": "In our tests on 61 crystals, our DFT code and VASP agreed within 0.05 eV on a centre and 1 point on a share nine times in ten, but another choice of orbitals often changes a share by 10 to 60% of itself, and typically moves a centre by 0.1 eV, or by 0.3 for an early metal's d and 0.7 for a metal's p."}, "notes": ["Our DFT code projects the states on free atoms' orbitals, made orthogonal by Löwdin's method, and our own script averages over energy, so counts and shares are approximate.", "A shell's centre is the mean energy of the middle 80% of its filled states, over all its element's atoms, and its marks are the means around their 10% and 90% points. Its count includes its share of the bonds, so a formally empty shell has one too.", "Energies are from the Fermi level, and states are counted down to −12 eV, or −17 for Ba 5p, In 5s and In 5p. A shell may have gaps between its marks, so its centre is a mean and needn't be a level. Weight in a distant band can pull a mark far out, and the centre too.", "Densities of states are of both spins, and are converged to about 5%, except beside narrow peaks and in dips. Those at the Fermi level are averaged over about 0.1 eV, so beside a steep edge they take in its tail.", "The rest of the states lies in shells that aren't named, such as most elements' outer s, or in no orbital, as between the atoms. Most metals' empty p shells aren't projected on, so their neighbours' counts and shares take in part of that weight.", "The empty d shell of Ba is projected on for the shares, and not for the counts.", "The d shell of Ba is wide enough to take in part of the neighbours' states, so its weight at the Fermi level can be too high.", "These states are calculated without spin–orbit coupling, which would split Ba 5p, In 5p and Pt 5d."], "structure": {"cell": {"a": 12.28, "b": 4.535, "c": 15.711, "beta": 112.2}, "sites": [["Ba", "4i", 0.0114, 0, 0.3716], ["Ba", "4i", 0.1011, 0, 0.9259], ["Ba", "4i", 0.2375, 0, 0.2264], ["Pt", "4i", 0.3791, 0, 0.4652], ["Pt", "4i", 0.3895, 0, 0.9227], ["Pt", "4i", 0.4452, 0, 0.761], ["In", "4i", 0.2595, 0, 0.5856]], "relaxed_in": "r²SCAN", "starting_structure": "a calculated one from the Alexandria database"}, "values": {"filled_shells": {"Ba 5p": {"electrons_per_atom": 6.0, "centre_eV": -13.86, "lower_mark_eV": -14.3, "upper_mark_eV": -13.5}, "Pt 5d": {"electrons_per_atom": 9.4, "centre_eV": -2.78, "lower_mark_eV": -3.8, "upper_mark_eV": -1.7}, "In 5s": {"electrons_per_atom": 1.5, "centre_eV": -5.51, "lower_mark_eV": -7.6, "upper_mark_eV": -1.0}, "In 5p": {"electrons_per_atom": 2.2, "centre_eV": -3.07, "lower_mark_eV": -7.8, "upper_mark_eV": -0.4}}, "states_at_the_fermi_level_per_eV_per_atom": 0.46, "mean_states_per_eV_per_atom_in_ranges_from_the_fermi_level": {"−1.5 to 0 eV": 0.44, "−0.3 to 0 eV": 0.3, "0 to 0.3 eV": 0.53, "0 to 1.5 eV": 0.69}, "shares_at_the_fermi_level_percent": {"Ba 5d": 41, "In 5p": 20, "Pt 5d": 15, "In 5s": 2, "the rest": 22}, "states_at_the_fermi_level_per_eV_per_atom_of_its_element": {"Ba 5d": 0.43, "Pt 5d": 0.16, "In 5s": 0.059, "In 5p": 0.63}}, "ground_state": {"method": "r²SCAN", "program": "our DFT code", "energy_above_hull_meV_per_atom": 42, "magnetic_order": "none"}, "notes_on_the_results": {"notes": ["Within 1.5 eV of the Fermi level the density of states, per eV and atom and averaged over about 0.1 eV, is highest (1.02) at the upper end of that range. Within 1.5 eV of the Fermi level it is lowest (0.23) at −0.75 eV."]}, "run_times": {"this_property": ["Our DFT code, r²SCAN single point with density of states, 2 runs (14 atoms, 9×9×9 k-mesh, 16×16×16 k-mesh for the density of states): 8.2 to 9.1 min each on 16 vCPUs (Intel Xeon).", "Of these, the runs added for the analysis of the shells (methods run: r²SCAN) used 2.4 vCPU-hours.", "Of these, the runs added for the analysis of the Fermi level (methods run: r²SCAN) used 2.2 vCPU-hours.", "A calculation may also rest on runs that weren't added for it."]}}